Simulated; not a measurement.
{"formula": "Ce2CrN3", "space_group": "Immm", "property": "magnetic ground state among collinear orders", "method": {"name": "r²SCAN", "program": "dft", "known_error": "On metals of V to Ni other than oxides and halides in our tests, it told rightly whether a magnet has a net moment or is an antiferromagnet in 82 of 96, made strong magnets' net moments 14% too large on average, and gave moments to 13 of 22 that have no magnetic order."}, "notes": ["The moments are spins alone, and a site's is that within a sphere whose radius is about 0.4 of its atom's shortest bond.", "A label such as N2 counts that element's sites, in the structure's order.", "r²SCAN leaves the 4f electron of trivalent Ce at the Fermi level, which can make an insulator a metal. A partly filled 4f shell has several states in r²SCAN, and a calculation can end in one that is up to 0.1 eV per atom above the lowest.", "r²SCAN can give a metal moments that are too large, or that the real one lacks, and can choose the wrong order."], "caution": "Some of these results are doubtful; see the notes after them.", "structure": {"cell": {"a": 3.425, "b": 3.831, "c": 12.476}, "sites": [["Ce", "4i", 0, 0, 0.354], ["Cr", "2a", 0, 0, 0], ["N", "2d", 0.5, 0, 0.5], ["N", "4i", 0, 0, 0.1662]], "relaxed_in": "r²SCAN", "starting_structure": "a calculated one from the Materials Project"}, "values": {"magnetic_order": "antiferromagnetic", "kind_of_order_is_decided_in_this_method": true, "net_moment_μB_per_formula_unit": 0.0, "site_moments_μB": {"Ce": [0.06, -0.06], "Cr": [2.08, -2.08], "N2": [0.04, -0.04]}, "list_of_orders": [{"order": "the ground state's order (spins opposed in all of the Cr–Cr pairs at 3.47 Å, all at 3.80 Å and half at 6.75 Å)", "energy_meV_per_magnetic_atom": -207}, {"order": "spins opposed in none of the Cr–Cr pairs at 3.47 Å, all at 3.80 Å and half at 6.75 Å", "energy_meV_per_magnetic_atom": -126}, {"order": "spins opposed in all of the Cr–Cr pairs at 3.47 Å, none at 3.80 Å and half at 6.75 Å", "energy_meV_per_magnetic_atom": -13.3}, {"order": "spins opposed in none of the Cr–Cr pairs at 3.47 Å, none at 3.80 Å and all at 6.75 Å", "energy_meV_per_magnetic_atom": -4.1}, {"order": "parallel spins", "energy_meV_per_magnetic_atom": 0}]}, "ground_state": {"method": "r²SCAN", "program": "dft", "energy_above_hull_meV_per_atom": 0}, "notes_on_the_results": {"notes": ["By their coarse meshes of k-points, the list's energies can be several meV off.", "Spins are opposed in all of the Cr–Cr pairs at 3.42 Å and in all at 3.83 Å. The spins form alternating (110) layers, 2.6 Å apart. The pairs that N bridges at over 140° are Cr–N–Cr at 3.83 Å (180°), all opposed.", "This is the lowest state found from ten collinear starts. The list's distances and energies, per Cr, are from rougher runs with fewer k-points, on the structure relaxed from parallel spins. With the two compared states relaxed and with the full k-points, this state lies 222 meV per Cr below parallel spins. The list leaves out the state without moments, which lies at +575."]}}